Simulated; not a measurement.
{"formula": "LaNiCuP2", "space_group": "I-4m2", "property": "orbital make-up of the electronic states", "method": {"name": "r²SCAN, with Löwdin's projections of the states", "program": "our DFT code", "known_error": "In our tests on 61 crystals, our DFT code and VASP agreed within 0.05 eV on a centre and 1 point on a share nine times in ten, but another choice of orbitals often changes a share by 10 to 60% of itself, and typically moves a centre by 0.1 eV, or by 0.3 for an early metal's d and 0.7 for a metal's p."}, "notes": ["Our DFT code projects the states on free atoms' orbitals, made orthogonal by Löwdin's method, and our own script averages over energy, so counts and shares are approximate.", "A shell's centre is the mean energy of the middle 80% of its filled states, over all its element's atoms, and its marks are the means around their 10% and 90% points. Its count includes its share of the bonds, so a formally empty shell has one too.", "Energies are from the Fermi level, and states are counted down to −12 eV, or −17 for La 5d and P 3p. A shell may have gaps between its marks, so its centre is a mean and needn't be a level. Weight in a distant band can pull a mark far out, and the centre too.", "Densities of states are of both spins, and are converged to about 5%, except beside narrow peaks and in dips. Those at the Fermi level are averaged over about 0.1 eV, so beside a steep edge they take in its tail.", "The rest of the states lies in shells that aren't named, such as most elements' outer s, or in no orbital, as between the atoms. Most metals' empty p shells aren't projected on, so their neighbours' counts and shares take in part of that weight.", "The d shell of La is wide enough to take in part of the neighbours' states, so its weight in the filled states and at the Fermi level can be too high.", "The f shell of La is empty in the free atom, so its count is mixed in from other states, and its weight in the filled states and at the Fermi level depends much on the projection."], "structure": {"cell": {"a": 3.904, "c": 10.819}, "sites": [["La", "2a", 0, 0, 0], ["Ni", "2c", 0, 0.5, 0.25], ["Cu", "2d", 0, 0.5, 0.75], ["P", "4e", 0, 0, 0.361]], "relaxed_in": "r²SCAN", "starting_structure": "a calculated one from the Alexandria database"}, "values": {"filled_shells": {"La 5d": {"electrons_per_atom": 2.2, "centre_eV": null, "lower_mark_eV": null, "upper_mark_eV": -0.5}, "La 4f": {"electrons_per_atom": 0.2, "centre_eV": -2.01, "lower_mark_eV": -6.0, "upper_mark_eV": -0.2}, "Ni 3d": {"electrons_per_atom": 8.9, "centre_eV": -2.22, "lower_mark_eV": -4.2, "upper_mark_eV": -0.8}, "Cu 3d": {"electrons_per_atom": 9.7, "centre_eV": -3.88, "lower_mark_eV": -5.2, "upper_mark_eV": -2.2}, "P 3p": {"electrons_per_atom": 3.8, "centre_eV": -4.03, "lower_mark_eV": -6.1, "upper_mark_eV": -0.9}}, "states_at_the_fermi_level_per_eV_per_atom": 0.47, "mean_states_per_eV_per_atom_in_ranges_from_the_fermi_level": {"−1.5 to 0 eV": 0.77, "−0.3 to 0 eV": 0.44, "0 to 0.3 eV": 0.47, "0 to 1.5 eV": 0.33}, "shares_at_the_fermi_level_percent": {"P 3p": 35, "Ni 3d": 28, "La 5d": 18, "Cu 3d": 5, "La 4f": 5, "the rest": 8}, "states_at_the_fermi_level_per_eV_per_atom_of_its_element": {"La 5d": 0.42, "La 4f": 0.12, "Ni 3d": 0.67, "Cu 3d": 0.13, "P 3p": 0.41}}, "ground_state": {"method": "r²SCAN", "program": "our DFT code", "energy_above_hull_meV_per_atom": 26, "magnetic_order": "none"}, "notes_on_the_results": {"notes": ["Part of La 5d lies far down, among the s bands, which pull its lower mark down to −9.6 eV, and can pull its centre too, which comes out at −3.20 eV, so neither is given as a value.", "Within 1.5 eV of the Fermi level the density of states, per eV and atom and averaged over about 0.1 eV, is highest (1.14) at −1.25 eV. It stays above half of that from −2.53 to −0.53 eV, which reaches beyond those 1.5 eV. Within 1.5 eV of the Fermi level it is lowest (0.23) at +1.25 eV."]}, "run_times": {"this_property": ["Our DFT code, r²SCAN single point with density of states (5 atoms, 10×10×10 k-mesh, 18×18×18 k-mesh for the density of states): 59 s on 4 vCPUs (AMD EPYC)."]}}